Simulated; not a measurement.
{"formula": "CdGa4P4S", "space_group": "R3m", "property": "surface energy and band edges", "of": {"face": "(0 0 0 1)", "terminations": ["half a plane of Cd, with P at 2.50 Å beneath it as cut", "half a plane of Cd, with S at 1.19 Å beneath it as cut"]}, "method": {"name": "r²SCAN on a slab", "program": "dft"}, "notes": ["The cut leaves half of one plane on each side, and a face that ends in a whole plane can have very different values.", "The cut breaks 11.5 Cd–S (2.54 Å) and 3.8 Cd–P (2.50 Å) bonds per nm², for the two new faces together.", "The slab's two sides differ, so its energy and stress are their means, and any pair of numbers is in the order of the terminations.", "The slab is bare and stoichiometric. A learned potential (PET-OMat) chose its cut.", "The remaining notes are on the crystal's structure and ground state.", "The gap in r²SCAN is typically 20 to 30% too narrow, by our tests."], "caution": "Some of these results are doubtful; see the notes after them.", "structure": {"cell": {"a": 3.885, "c": 48.454}, "sites": [["Cd", "3a", 0, 0, 0], ["Ga", "3a", 0, 0, 0.1969], ["Ga", "3a", 0, 0, 0.4007], ["Ga", "3a", 0, 0, 0.5947], ["Ga", "3a", 0, 0, 0.7988], ["P", "3a", 0, 0, 0.0516], ["P", "3a", 0, 0, 0.2459], ["P", "3a", 0, 0, 0.4497], ["P", "3a", 0, 0, 0.8478], ["S", "3a", 0, 0, 0.6421]], "relaxed_in": "r²SCAN", "starting_structure": "a calculated one, made by putting other elements into a structure from the Materials Project or the Crystallography Open Database and relaxing it with the learned potential PET-OMat", "slab": {"atoms": 40, "thickness_A": 32.3, "surface_cell": {"a": 3.88, "b": 6.73, "gamma": 90.0}}}, "values": {"mean_surface_energy_J_per_m2": null, "ionisation_energy_eV": null, "electron_affinity_eV": null}, "ground_state": {"method": "r²SCAN", "program": "dft", "energy_above_hull_meV_per_atom": 21, "magnetic_order": "none"}, "notes_on_the_results": {"notes": ["As cut, the slab has an electric field inside, from a polar cut or from charge that passes between its sides, and it wasn't relaxed. Another termination of this face needn't have one. Such a field tilts a slab's levels, and makes its energy depend on its thickness. So its figures are unreliable, and none is given as a value."], "on_the_method": {"known_error": "None applies, since it gives no value."}}, "run_times": {"this_property": ["The learned potential PET-OMat, first guess at the structure, which DFT may not use (10 atoms): 8 s on 4 vCPUs (AMD EPYC).", "The learned potential PET-OMat, screening and relaxations of candidate slabs, 5 runs (at most 128 atoms): from 33 s (1 face) to 3.9 min (14 faces) on 16 vCPUs, summing to 8.2 min.", "r²SCAN relaxation in a fixed cell (60 atoms, 3 k-points, cell with vacuum, 4 steps): 63 s on 4 vCPUs (AMD EPYC 9R45).", "r²SCAN relaxation in a fixed cell, 5 runs (cell with vacuum): from 52 s (60 atoms, 5 k-points, 4 steps) to 2.3 min (120 atoms, 3 k-points, 7 steps) on 16 vCPUs (AMD EPYC), summing to 7.2 min.", "r²SCAN single point, 7 runs: from 10 s (10 atoms, 78 k-points) to 1.8 min (60 atoms, 6 k-points, cell with vacuum) on 4 vCPUs, summing to 4.7 min.", "r²SCAN single point, 25 runs: from 23 s (60 atoms, 4 k-points, cell with vacuum) to 11 min (120 atoms, 28 k-points, cell with vacuum) on 16 vCPUs (AMD EPYC), summing to 80 min.", "r²SCAN single point with band energies, 3 runs (6 k-points, cell with vacuum): from 2.9 min (90 atoms, bands at 15 k-points) to 7.2 min (120 atoms, bands at 17 k-points) on 16 vCPUs (AMD EPYC), summing to 13 min.", "r²SCAN single point with band energies (10 atoms, 49 k-points, bands at 1 k-point): 7 s on 4 vCPUs (AMD EPYC).", "HSE06 single point with band energies (10 atoms, 49 k-points, bands at 1 k-point): 28 s on 16 vCPUs (AMD EPYC).", "HSE06 single point, 3 runs (cell with vacuum): from 14 min (60 atoms, 2 k-points) to 44 min (80 atoms, 2 k-points) on 16 vCPUs (AMD EPYC), summing to 1.7 h.", "Together these used 56 vCPU-hours.", "These runs were for 9 cuts of its faces together."]}}